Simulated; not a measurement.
{"formula": "MgNi2O4", "space_group": "I4_1/a", "property": "relaxed structure and formation energy", "method": {"name": "r²SCAN+U (U = 2.4 eV on Ni)", "program": "dft", "known_error": "On oxides and halides with a U in our tests, it missed measured formation enthalpies by 0.03 eV per atom and volumes by 1% on average. Its competing phases and elements may have used one too. Put on one zero, their energies agreed within 0.13 meV per atom in nine of ten, but about one magnetic run in fifty ended in another state."}, "notes": ["A learned potential took the relaxation's first steps, and DFT finished it. No distortion of lower symmetry was looked for, except any that an order of spins or orbitals brings, so the crystal may be unstable against one.", "The hull is built from a list of measured and predicted phases of these elements, in the same method. Most of those were relaxed by a learned potential and then loosely by DFT, which in a few left the potential's cell as it was.", "The energies of the metals with a U, and of O₂, F₂ and Cl₂, each have a shift that is fitted to measured formation enthalpies.", "The formation energy is relative to hcp Mg, Ni's fitted energy and O₂'s fitted energy.", "The relaxed crystal is itself among the listed phases, one from the Materials Project.", "In our tests on oxides, the gap in r²SCAN with a U missed measured ones by 0.5 eV on average, and was about as often too wide as too narrow.", "r²SCAN+U can choose the wrong magnetic order, or give one to a crystal that really has none.", "With a U, an order of the d orbitals can distort a crystal far more than it really does."], "caution": "Some of these results are doubtful; see the notes after them.", "values": {"formation_energy_eV_per_atom": -1.566, "energy_above_hull_meV_per_atom": 33, "band_gap_eV": 0.38, "gap_is_direct": false, "least_direct_gap_eV": 0.84, "density_g_per_cm3": 4.92, "volume_Å3_per_atom": 9.92, "magnetic_order": "ferromagnetic", "kind_of_order_is_decided_in_this_method": true, "net_moment_μB_per_formula_unit": 2.0, "dimensions_of_bonding": 3, "is_polar": false, "nearest_neighbours_Å": {"Ni–O": 1.88, "Mg–O": 1.96}, "neighbours": {"Mg": "4 O at 1.96 Å [MgO₄ tetrahedron]", "Ni": "6 O (2 at 1.88, 2 at 1.90 and 2 at 2.11 Å) [NiO₆ octahedron, uneven bonds, angles 81 to 99°]", "O": "3 Ni (1 at 1.88, 1 at 1.90 and 1 at 2.11 Å) and 1 Mg at 1.96 Å"}, "shortest_distances_of_other_pairs_Å": {"Ni–Ni": 2.89, "Mg–Ni": 3.36, "Mg–Mg": 3.56}, "lowest_mixture_of_other_formulas": [{"formula": "Mg4Ni3O8", "space_group": "I4/mmm", "share_of_atoms": 0.536, "formation_energy_eV_per_atom": -2.152, "structure_is_from": "our own calculations"}, {"formula": "Ni7O8", "space_group": "Fm-3m", "share_of_atoms": 0.383, "formation_energy_eV_per_atom": -1.166, "structure_is_from": "our own calculations"}, {"formula": "O2", "share_of_atoms": 0.082}], "energy_above_that_mixture_meV_per_atom": 33}, "structure": {"origin_choice": 2, "cell": {"a": 5.871, "c": 8.059}, "sites": [["Mg", "4a", 0, 0.25, 0.125], ["Ni", "8d", 0, 0, 0.5], ["O", "16f", 0.0266, 0.0212, 0.7339]], "relaxed_in": "r²SCAN+U (U = 2.4 eV on Ni)", "before_relaxation": {"source": "a calculated one from the Materials Project", "space_group": "C2/m", "cell": {"a": 10.025, "b": 5.8, "c": 5.823, "beta": 125.33}, "sites": [["Mg", "4i", 0.3787, 0, 0.624], ["Ni", "2a", 0, 0, 0], ["Ni", "2c", 0, 0, 0.5], ["Ni", "4e", 0.25, 0.25, 0], ["O", "4i", 0.2265, 0, 0.728], ["O", "4i", 0.257, 0, 0.2114], ["O", "8j", 0.0175, 0.2219, 0.7805]]}}, "notes_on_the_results": {"notes": ["The crystal's relaxation began in space group C2/m with 14 atoms in the primitive cell, and ended within 0.03 Å of the higher symmetry of space group I4_1/a.", "Through its 4 O, Mg shares corners with 12 Ni. Through its 6 O, Ni shares edges with 6 Ni, and corners with 6 Mg.", "Another structure of this formula, one from our own calculations in space group Imma, lies 30 meV per atom below the crystal. That structure has a formation energy of −1.596 eV per atom and 10.0 Å³ per atom, and is listed with 14 atoms in its primitive cell. On its own mesh of k-points, that structure's gap is 1.2 eV in r²SCAN+U (a full calculation may find another magnetic order, and a gap that differs by about 1 eV).", "Occupations of the d shells' natural orbitals, out of 1 for each spin, with U = 2.4 eV on Ni: Ni, majority 1.00 × 2, 0.99 × 2, 0.59 and minority 1.00 × 3, 0.36, 0.23.", "The electrons with a U may settle in several states, and this is the lowest that a search found in this cell. The orbitals with a U have less symmetry than the starting structure, and the atoms were free to follow.", "The band gap is indirect, from Γ to a point near k = (0.71, 0.25, 0). Both edges of the gap belong to the majority spin. The least direct gap within one spin lies at a point near k = (0.22, 0.6, 0). Here k is in the reciprocal axes of the conventional cell."]}, "run_times": {"relaxation_and_ground_state": ["The learned potential PET-OMat, first guess at the structure, which DFT may not use (14 atoms): 12 s on 4 vCPUs (AMD EPYC).", "r²SCAN+U single point, 24 runs: from 9 s (14 atoms, 75 k-points, light settings) to 32 s (28 atoms, 54 k-points, spin-polarised, light settings) on 4 vCPUs (AMD EPYC), summing to 7.8 min.", "r²SCAN+U single point, 22 runs (spin-polarised): from 10 s (14 atoms, 5×5×5 k-mesh, light settings) to 3.5 min (28 atoms, 363 k-points) on 16 vCPUs (AMD EPYC), summing to 9.3 min.", "r²SCAN+U search for the lowest filling of the orbitals, 4 runs (14 atoms, spin-polarised, light settings): from 18 s to 35 s (both of those: 3×3×3 k-mesh) on 4 vCPUs (AMD EPYC), summing to 1.7 min.", "r²SCAN+U relaxation, 8 runs (spin-polarised): from 18 s (14 atoms, 5×5×5 k-mesh, 6 steps) to 2.7 min (14 atoms, 726 k-points, 12 steps) on 16 vCPUs (AMD EPYC), summing to 9.4 min.", "r²SCAN+U single point with band energies, 3 runs (14 atoms, 726 k-points, spin-polarised): from 46 s (bands at 30 k-points) to 1.7 min (bands at 423 k-points) on 16 vCPUs (AMD EPYC), summing to 3.4 min.", "Together these used 6.5 vCPU-hours."]}}